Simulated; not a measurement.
{"property": "capture of carriers at a defect's level", "host": "β-Si₃N₄", "formula": "Si3N4", "space_group": "P6_3/m", "defect": "Al on a site of Si next to an interstitial H", "symbol": "Al_Si–H_i", "level": "(-1/-2)", "method": "Every value is calculated by DFT, and not measured, in our plane-wave PAW DFT code. Each is under its method's name: the screened hybrid HSE06; DD-r²SCAN, which is r²SCAN with a share of 1/ε∞ = 0.248 of unscreened exact exchange; the middle-range hybrid HISS; or plain r²SCAN, whose gap is too narrow. The cell has 168 sites, on r²SCAN's lattice, with one mean-value k-point and smooth cutoffs centred on 480 eV (HSE06 and HISS) and 510 eV (DD-r²SCAN and r²SCAN). Each charge's start came from a search of many sites, shapes and spins in r²SCAN and HSE06, on an earlier build. HSE06 relaxed those starts. To find two states that a downhill path joins, one charge's structure is then given the other charge and relaxed. Each method relaxed both states at those spins, and followed each along the line through the minima, with closed shells kept unpolarised. Lower electronic states were searched for at both minima's structures, and not at the other points. The points take a looser SCF tolerance than the default, which moved a test's energy by under 0.2 meV. Where the carrier leaves its orbital on the defect, the difference of the two curves is extended as a straight line. Levels have Kumagai and Oba's correction (Phys. Rev. B 89, 195205), and count from that method's own band edges. The ions beyond the cell are added, as a second vibration that a point charge displaces, to the relaxation energies, Huang–Rhys factors, light, barriers and cross-sections. Cross-sections follow Alkauskas, Yan and Van de Walle (Phys. Rev. B 90, 075202), on each method's anharmonic curves. All take HSE06's electron–phonon coupling with the bands within 26 meV of the edge, uncorrected for the cell's charge, and a point charge's Sommerfeld factor at HSE06's harmonic mean mass. That analysis is by our own code. There is no spin–orbit coupling, dispersion term, vibrational entropy or narrowing of the gap by vibrations.", "lab_check": {"result": "This kind missed most of the marks that were set before it was compared with measurements. Only its levels passed. The figures are HSE06's, mostly for Si, Ge and GaN, and no gate oxide or silicon nitride was checked.", "levels": "Passed in HSE06 and DD-r²SCAN, and missed in the other two. 55 of 57 were found, and missed by 0.13 eV on average (10% of the gap), and by up to 0.67. DD-r²SCAN's missed by 0.13, HISS's by 0.18 and r²SCAN's by 0.28. Differences within a host missed by 0.14 eV, which is 90% of their mean size, though those over 0.2 eV had the right sign in 93% of pairs. The only three in oxides (Ga₂O₃ and ZnO) were all about 0.4 eV too shallow (34 to 71% of their depth). HSE06's gaps of GaN and AlN are 8% too narrow, and the other hybrids' 5 to 16% too wide. Oxides' gaps may be further off.", "relaxation_energies": "Missed. 20 were too large by 0.17 eV on average (53% of the measured mean), as an offset and not a factor, and the other hybrids' were larger still. In GaN about 0.07 eV of that comes from how the measured ones are defined. Changes within a host were good to 28%, and those over 0.1 eV had the right sign in 96% of pairs. Ten phonon energies were 37% too low, largely as they leave out the ions beyond the cell.", "light": "Missed. All 16 energies were too low, by 0.45 eV on average (17%; DD-r²SCAN's missed by 12% and HISS's by 11%) and by up to 1.3 in ZnO, though changes over 0.2 eV within a host all had the right sign. Ten widths in GaN were within 11% on average, but their order was unreliable.", "cross_sections": "Missed badly. 30 of 44 got a value. The 16 that release under three times their relaxation energy were off by a median factor of 10, and by up to 10⁵. The other 14 were off by a median factor of about 6,000, and by up to 10¹⁰ or more, nearly all too low, as were all 7 at attractive centres.", "barriers": "Missed. The cross-sections' own had a value for only 11, which missed by 0.02 eV on average, or as much as their size. Of the 16 classical barriers on the curves, 8 were under 0.1 eV, and the rest were 0.12 to 2.3 eV. So a high barrier or a small cross-section here doesn't show that the real capture is slow."}, "known_error": "A random sample, of 69 levels of 25 defects, was repeated in HSE06 in a cell about twice as large, at one k-point. In gaps over 2 eV the levels moved by 0.3% of the gap on average, the relaxation energies by 1.5% of their mean and the barriers by 5% of theirs. In narrower gaps those were 1.3%, 7% and 27%, the last mostly in a few cases. Cross-sections typically moved under twofold, but at worst by over 10⁵ (in Ge). By the later, fuller set of those repeats, about one in nine distances between the minima, and one in seven Huang–Rhys factors, moved by 10% or more. Searching 26 crossings in all coordinates changed their barriers by about 20% of their mean, and lowered 5 by over 0.1 eV. In a small cell, VASP's HSE06 repeated 172 sums of the two relaxation energies to 0.3% of their mean in the wider gaps, and to 0.5% in the narrower. In one more it ended in another electronic state, and was 55% higher. A barrier that rests on an extended curve is rough. Searching 61 defects again, with three times the random moves, found a lower state at 7 of their 183 stable charges (4%).", "definitions": "Q is the mass-weighted distance along the straight line from the higher charge's minimum (x = 0) to the lower's (x = 1). A charge's relaxation energy is its energy at the other's structure above its own minimum. Its phonon energy is from the cell's curvature along Q about that minimum, and its Huang–Rhys factor counts the phonons in its relaxation. A barrier on the curves is the least classical energy at which the two states meet, with the carrier at its band's edge. Tunnelling or a crossing off the line can make a real activation energy far lower, and a repulsive centre's field adds to it. Marcus's is (released − λ)²/4λ, for the mean relaxation energy λ, where the two are within twofold. A capture is inverted if it releases more than the final charge's relaxation energy. Light's energies are vertical ones, between the level and that band's edge. They're given where they lie in the gap and both charges keep the carrier on the defect, and don't show that it glows. A width is at half height, for a Gaussian. It takes one vibration along the line for all those in the cell, and so is narrower than they would give wherever soft and stiff ones both take part. A cross-section is for direct capture by many phonons alone, into one final structure, and is the coefficient over √(3kT/m), with the density-of-states mass. It leaves out capture through excited or hydrogen-like states, other vibrations, Auger capture and light, so a real one can be far larger. The carrier is taken to be in its band, though many oxides trap holes by themselves. A host's atom between the sites, with an empty site beside it, has sometimes just swung aside by about 1 Å, with its bonds whole. A small v is a vacancy.", "notes_with_values_in_HSE06_unless_they_name_another_method": ["Some of these results are doubtful; see the notes after them."], "band_gap_eV": {"HSE06": 5.77, "DD-r²SCAN": 6.95, "HISS": 6.62, "r²SCAN": 4.99}, "level_above_valence_band_eV": {"HSE06": 3.16, "DD-r²SCAN": 3.85, "HISS": 3.78, "r²SCAN": 2.6}, "distance_between_the_minima_u½Å": {"HSE06": 2.91, "DD-r²SCAN": 2.93, "HISS": 2.89, "r²SCAN": 2.96}, "longest_move_of_an_atom_Å": {"HSE06": 0.82, "DD-r²SCAN": 0.81, "HISS": 0.8, "r²SCAN": 0.81}, "part_of_each_relaxation_energy_from_ions_beyond_the_cell_eV": 0.21, "states": [{"charge": -1, "net_spin_μB": 1, "structure_in_HSE06": "One H lies between the sites, with 5 N at 2.37 to 2.80 Å, 1 Al at 2.59 Å and 2 Si at 2.71 to 2.74 Å. One Al lies on a 4-fold site of Si, with 4 N at 1.83 to 1.84 Å. Those two atoms are 2.59 Å apart.", "relaxation_energy_eV": {"HSE06": 2.04, "DD-r²SCAN": 2.26, "HISS": 2.37, "r²SCAN": 1.89}, "phonon_energy_meV": {"HSE06": 52, "DD-r²SCAN": 55, "HISS": 56, "r²SCAN": 52}, "Huang_Rhys_factor": {"HSE06": 37.0, "DD-r²SCAN": 39.0, "HISS": 40.0, "r²SCAN": 34.0}}, {"charge": -2, "net_spin_μB": 0, "structure_in_HSE06": "One H lies between the sites, with 1 Si at 1.54 Å. One Al lies on a 4-fold site of Si, with 4 N at 1.83 to 1.84 Å. Those two atoms are 3.16 Å apart.", "relaxation_energy_eV": {"HSE06": 1.74, "DD-r²SCAN": 1.73, "HISS": 1.74, "r²SCAN": 1.69}, "phonon_energy_meV": {"HSE06": 102, "DD-r²SCAN": 103, "HISS": 104, "r²SCAN": 101}, "Huang_Rhys_factor": {"HSE06": 17.0, "DD-r²SCAN": 16.0, "HISS": 16.0, "r²SCAN": 16.0}}], "electron_capture": {"reaction": "Al_Si–H_i(-1) + e⁻ → Al_Si–H_i(-2)", "centre": "repulsive", "energy_released_eV": {"HSE06": 2.6, "DD-r²SCAN": 3.1, "HISS": 2.84, "r²SCAN": 2.38}, "Marcus's_barrier_eV": {"HSE06": 0.07, "DD-r²SCAN": 0.15, "HISS": 0.07, "r²SCAN": 0.05}, "emitted_light_eV": {"HSE06": 0.86, "DD-r²SCAN": 1.36, "HISS": 1.1, "r²SCAN": 0.69}, "its_width_at_0_K_eV": {"HSE06": 0.46, "DD-r²SCAN": 0.47, "HISS": 0.47, "r²SCAN": 0.46}, "absorbed_light_that_frees_the_carrier_eV": {"HSE06": 4.65, "DD-r²SCAN": 5.36, "HISS": 5.21, "r²SCAN": 4.27}, "doubts_on_the_cross_section": "With the coupling at Al_Si–H_i(-1) instead, HSE06 gives 5.9e-23 cm².", "direct_multiphonon_cross_section_at_300_K_cm²": {"HSE06": 8.8e-20, "DD-r²SCAN": 1.3e-22, "HISS": 5e-21, "r²SCAN": 5.7e-19}, "its_range_among_the_hybrids_in_decades": 2.8, "in_HSE06": {"coupling_eV_per_u½Å": 0.038, "coupling_taken_at": "Al_Si–H_i(-2)", "Sommerfeld_factor_at_300_K": 0.0019, "coefficient_at_300_K_cm³_per_s": 1.2e-12, "cross_section_cm²": {"150 K": 1.1e-20, "450 K": 2.9e-19}, "its_activation_energy_near_300_K_eV": 0.08}}, "hole_capture": {"reaction": "Al_Si–H_i(-2) + h⁺ → Al_Si–H_i(-1)", "centre": "attractive", "energy_released_eV": {"HSE06": 3.16, "DD-r²SCAN": 3.85, "HISS": 3.78, "r²SCAN": 2.6}, "barrier_rests_on_an_extended_curve_in": "HSE06, DD-r²SCAN and r²SCAN", "barrier_on_the_curves_eV": {"r²SCAN": "0.2 to 0.3, by where the extension begins"}, "Marcus's_barrier_eV": {"HSE06": 0.21, "DD-r²SCAN": 0.43, "HISS": 0.36, "r²SCAN": 0.09}, "emitted_light_eV": {"HSE06": 1.12, "DD-r²SCAN": 1.59, "HISS": 1.41, "r²SCAN": 0.71}, "its_width_at_0_K_eV": {"HSE06": 0.61, "DD-r²SCAN": 0.64, "HISS": 0.67}, "absorbed_light_that_frees_the_carrier_eV": {"HSE06": 4.9, "DD-r²SCAN": 5.59, "HISS": 5.53, "r²SCAN": 4.3}, "doubts_on_the_cross_section": "With the coupling at Al_Si–H_i(-2) instead, HSE06 gives 1.9e-18 cm². An attractive centre often captures much faster through its hydrogen-like states.", "direct_multiphonon_cross_section_at_300_K_cm²": {"HSE06": 2e-15, "DD-r²SCAN": 1.3e-17, "HISS": 1.7e-16}, "its_range_among_the_hybrids_in_decades": 2.2, "in_HSE06": {"coupling_eV_per_u½Å": 0.04, "coupling_taken_at": "Al_Si–H_i(-1)", "Sommerfeld_factor_at_300_K": 41.0, "coefficient_at_300_K_cm³_per_s": 2.4e-08, "cross_section_cm²": {"150 K": 3.8e-15, "450 K": 1.7e-15}, "its_activation_energy_near_300_K_eV": -0.02}}, "agreement_between_methods": {"the_level_lies": {"in the gap's upper half": "HSE06, DD-r²SCAN, HISS and r²SCAN"}, "the_lower_barrier_on_the_curves_is": {"the electron's": "HSE06, DD-r²SCAN and HISS"}, "the_electron's_capture_is": {"inverted": "HSE06, DD-r²SCAN, HISS and r²SCAN"}, "the_hole's_capture_is": {"inverted": "HSE06, DD-r²SCAN, HISS and r²SCAN"}, "range_of_λ_among_the_hybrids_as_percent_of_its_mean": 8}, "atoms_in_HSE06": {"orbital_that_takes_the_carrier": "By Löwdin's projections at x = 0.43 and one k-point, which can make like atoms differ, it has 68% on H1 (mostly s), 7% on N5 (mostly p) and 5% on Si1 (mostly p), and 1% on the half of the atoms that is furthest from the defect.", "bonds_and_near_distances_that_change_most_Å_from_-1_to_-2": ["Si1–H1 2.743 → 1.539", "Si1–N8 1.732 → 2.006", "Si3–N9 1.734 → 1.782", "Si1–N6 1.740 → 1.780", "Si1–N7 1.740 → 1.779", "N7–Si2 1.739 → 1.704"], "columns": "atom | place at x = 0, in Å from the defect's middle | move to x = 1, in Å | moments at x = 0 and 1, in μB | Bader charges likewise", "nearest_atoms": ["H1 | 1.05 0.76 0.00 | 0.80 -0.19 0.00 | 0.61 0.00 | -0.04 -0.74", "Al1 | -1.05 -0.76 0.00 | 0.03 0.00 0.00 | 0.03 0.00 | 2.51 2.51", "N1 | -2.75 -1.45 0.00 | 0.02 0.01 0.00 | 0.00 0.00 | -2.40 -2.40", "N2 | -0.19 -1.23 -1.54 | 0.02 -0.01 0.00 | 0.01 0.00 | -2.40 -2.41", "N3 | -0.19 -1.23 1.55 | 0.02 -0.01 0.00 | 0.01 0.00 | -2.40 -2.41", "N4 | -1.29 1.07 0.00 | 0.02 0.00 0.00 | 0.07 0.00 | -2.38 -2.40", "N5 | 2.18 -1.43 0.00 | 0.04 -0.23 0.00 | 0.04 0.00 | -2.39 -2.39", "Si1 | 3.55 -0.38 0.00 | -0.36 0.19 0.00 | 0.02 0.00 | 3.19 3.12", "N6 | 3.53 0.58 -1.45 | 0.09 0.04 -0.07 | 0.01 0.00 | -2.39 -2.39", "N7 | 3.53 0.58 1.46 | 0.08 0.04 0.07 | 0.01 0.00 | -2.39 -2.39", "Si2 | 3.57 -0.37 2.91 | 0.02 0.00 0.00 | 0.00 0.00 | 3.19 3.19", "N8 | 4.95 -1.41 0.00 | -0.11 0.08 0.00 | 0.00 0.00 | -2.39 -2.33", "Si3 | 4.74 -3.12 0.00 | -0.06 0.09 0.00 | 0.00 0.00 | 3.19 3.17", "N9 | 6.32 -3.82 0.00 | -0.03 0.04 0.00 | 0.00 0.00 | -2.39 -2.39"]}, "curves_in_HSE06": {"columns": "x | Q in u½Å | the cell's energy in eV above its own minimum, of Al_Si–H_i(-1) | of Al_Si–H_i(-2). Brackets mark a point that the curve leaves out, as one charge's electrons are changing their state there or before it, and a dash one that wasn't obtained.", "points": ["-0.85 | -2.48 | 2.629 | 5.477", "-0.65 | -1.89 | 1.424 | 3.903", "-0.44 | -1.28 | 0.622 | 2.778", "-0.23 | -0.68 | 0.163 | 2.032", "0.00 | 0.00 | 0.000 | 1.536", "0.14 | 0.42 | 0.054 | 1.336", "0.29 | 0.83 | 0.204 | 1.159", "0.43 | 1.25 | 0.429 | 0.960", "0.57 | 1.66 | 0.704 | 0.714", "0.71 | 2.08 | 1.014 | 0.423", "0.86 | 2.50 | 1.368 | 0.141", "1.00 | 2.91 | 1.838 | 0.000", "1.15 | 3.36 | (2.676) | 0.303", "1.21 | 3.52 | (3.063) | 0.627", "1.29 | 3.76 | – | 1.454", "1.36 | 3.97 | – | 2.667"]}, "host_crystal": {"primitive_cell_Å": ["0.0000 0.0000 -2.9061", "3.8027 -6.5865 0.0000", "-7.6055 0.0000 0.0000"], "supercell_matrix": [[0, 2, 1], [0, 1, -1], [-4, -1, 0]], "nearest_image_Å": 13.2, "means_over_directions_in_r²SCAN": {"optical_permittivity": 4.02, "static_permittivity": 7.75, "mean_longitudinal_optical_phonon_meV": 130}, "masses_of_one_band_and_valley_in_HSE06": {"electron": {"density_of_states": 0.71, "harmonic_mean": 0.47}, "hole": {"density_of_states": 1.0, "harmonic_mean": 0.96}}}, "notes_on_the_results": {"notes_with_values_in_HSE06_unless_they_name_another_method": ["Al_Si–H_i(-1) is never the lowest charge (a negative U), by at least 0.85 eV: 0 and -2 are equal at 4.01 eV from the valence band's edge.", "In Al_Si–H_i(-2) the parts have moved apart.", "In the search for starts this pair at -2 lay above its separated parts at every Fermi level, so there it isn't bound, and would last only while they can't move.", "When the lowest Al_Si–H_i(-2) was given a hole, it relaxed to a state 0.66 eV above the lowest Al_Si–H_i(-1).", "In HSE06, DD-r²SCAN, HISS and r²SCAN an atom moves by over 0.6 Å, so one straight vibration describes the change only roughly.", "In r²SCAN the range of the hole's barrier includes an extension from a point at which two orbitals seem to mix, which tends to be too high.", "In r²SCAN the carrier changes its orbital on the defect between the minima. The curves keep to one orbital, so barriers beyond that change are less sure."]}, "run_times": ["HSE06 relaxation and search for lower electronic states in our DFT code, 3 runs (169 atoms): 128 to 370 s each on 32 vCPUs (AMD EPYC).", "HSE06 relaxation and search for lower electronic states in our DFT code (169 atoms): 19 s on one H100.", "HSE06 in our DFT code: both charges' relaxations, the points of both curves, and the searches for lower electronic states (169 atoms): 144 s on one H100.", "HSE06 relaxation of the perfect supercell, and band edges in the primitive cell, in our DFT code (168 atoms): 27 s on one H200.", "HSE06 electron–phonon couplings with the band edges in our DFT code (169 atoms): 105 s on one H100.", "DD-r²SCAN in our DFT code: both charges' relaxations, the points of both curves, and the searches for lower electronic states (169 atoms): 169 s on one H100.", "DD-r²SCAN relaxation of the perfect supercell, and band edges in the primitive cell, in our DFT code (168 atoms): 17 s on one H200.", "HISS in our DFT code: both charges' relaxations, the points of both curves, and the searches for lower electronic states (169 atoms): 191 s on one H100.", "HISS relaxation of the perfect supercell, and band edges in the primitive cell, in our DFT code (168 atoms): 37 s on one H200.", "r²SCAN in our DFT code: both charges' relaxations, the points of both curves, and the searches for lower electronic states (169 atoms): 574 s on 32 vCPUs (AMD EPYC).", "r²SCAN relaxation of the perfect supercell, and band edges in the primitive cell, in our DFT code (168 atoms): 12 s on 32 vCPUs (AMD EPYC)."]}